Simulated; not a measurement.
{"formula": "SrZrTeO6", "space_group": "P-31c", "property": "dielectric response", "method": {"name": "r²SCAN perturbation theory, at 0 K", "program": "dft", "known_error": "In our tests against measurements, in r²SCAN, electronic permittivities under 5, in transition metals' compounds, were typically 10% off (4 crystals), and static ones under 20 were 4% off (85, mostly measured at room temperature)."}, "notes": ["The indices and the reflectance, at normal incidence, hold well below the gap and above the vibrations, and the polarisability is by Clausius and Mossotti's relation. A single permittivity is a mean over directions, and the single index and the reflectance follow from the mean electronic permittivity. The principal indices are listed lowest first, and the birefringence is their spread.", "Tensors have x along a and y in the plane of a and b, and a Born tensor is that of the atom at its site's listed position, with a row for each direction of the field.", "The listed frequencies are harmonic, at Γ and transverse, with each degenerate set given once. Stability away from Γ wasn't calculated.", "The values leave out spin–orbit coupling.", "The remaining notes are on the crystal's structure and ground state.", "The gap in r²SCAN is typically 20 to 30% too narrow, by our tests."], "structure": {"cell": {"a": 5.418, "c": 10.512}, "sites": [["Sr", "2b", 0, 0, 0], ["Zr", "2c", "1/3", "2/3", 0.25], ["Te", "2d", "2/3", "1/3", 0.25], ["O", "12i", 0.0242, 0.3891, 0.6465]], "relaxed_in": "r²SCAN", "starting_structure": "a calculated one from the Alexandria database"}, "values": {"static_permittivity": 11.2, "electronic_permittivity": 3.41, "ionic_permittivity": 7.81, "refractive_index": 1.85, "principal_refractive_indices": [1.69, 1.921, 1.921], "birefringence": 0.231, "reflectance_below_the_gap": 0.089, "electronic_polarisability_Å3_per_formula_unit": 14.2, "static_permittivity_tensor": [[12.2, 0, 0], [0, 12.2, 0], [0, 0, 9.24]], "electronic_permittivity_tensor": [[3.69, 0, 0], [0, 3.69, 0], [0, 0, 2.85]], "born_charges_e": [{"site": "Sr", "mean": 2.67, "tensor": [[2.49, -0.01, 0], [0.01, 2.49, 0], [0, 0, 3.04]]}, {"site": "Zr", "mean": 4.72, "tensor": [[5.64, 0, 0], [0, 5.64, 0], [0, 0, 2.89]]}, {"site": "Te", "mean": 4.82, "tensor": [[5.61, 0, 0], [0, 5.61, 0], [0, 0, 3.25]]}, {"site": "O", "mean": -2.04, "tensor": [[-2.75, -0.57, 0.32], [-0.47, -1.83, -0.32], [0.26, -0.41, -1.53]]}], "infrared_active_frequencies_cm-1": [97, 111, 128, 144, 185, 236, 283, 331, 437, 494, 516, 557, 597, 641], "permittivity_that_each_adds": [1.28, 0.0, 1.32, 0.37, 0.01, 0.05, 1.75, 0.38, 1.42, 0.57, 0.26, 0.11, 0.17, 0.13], "other_optical_frequencies_cm-1": [67, 93, 113, 175, 206, 246, 287, 288, 306, 338, 446, 494, 543, 568, 635, 637, 647, 681, 687, 689], "highest_polar_longitudinal_frequency_cm-1": 720}, "ground_state": {"method": "r²SCAN", "program": "dft", "energy_above_hull_meV_per_atom": 21, "magnetic_order": "none"}, "notes_on_the_results": {"notes": ["Of the 7.81 that the ions add to the mean permittivity, 1.75 comes from the vibration at 283 cm⁻¹ (kinetic energy 57% Zr and 36% O), 1.42 from that at 437 cm⁻¹ (88% O and 11% Te) and 1.32 from that at 128 cm⁻¹ (78% Sr). The lowest vibration that adds 0.1 or more is at 97 cm⁻¹ (30% Te, 30% Zr, 24% O and 17% Sr), and adds 1.28. The polar vibrations' mean frequency, weighted by what each adds and taken over inverse squares, is 169 cm⁻¹.", "The lowest optical vibration's kinetic energy is 41% Te, 30% O and 30% Zr, and the highest one's 100% O.", "The structure's symmetry forbids piezoelectricity."]}, "run_times": {"this_property": ["r²SCAN DFPT Γ-point phonons, permittivity and Born charges with their ground state (18 atoms, 48 k-points, further k-points of its own for the field's response): 1.8 min on 16 vCPUs (Intel Xeon)."]}}